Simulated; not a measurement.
{"formula": "NaMg3Al6Si6O18(BO3)3(OH)4", "space_group": "R3m", "property": "effective masses", "method": {"name": "r²SCAN without spin–orbit coupling or phonons, as the bare bands' conductivity masses, averaged over each edge's carriers at 300 K", "program": "The DFT code and BoltzTraP2 26.3.1", "known_error": "We have no test on bands as narrow as its holes', whose masses depend strongly on the functional, and whose real carriers often hop as small polarons, while in our tests the electrons' masses of 12 semiconductors were 8% off HSE06's."}, "notes": ["A carrier's mass is the harmonic mean over directions.", "The distance to the next band is the least at one k-point, among the states within 0.1 eV of the edge.", "Coordinates of k are in the reciprocal axes of the conventional cell.", "The remaining notes are on the crystal's structure and ground state.", "The gap in r²SCAN is typically 20 to 30% too narrow, by our tests."], "structure": {"cell": {"a": 15.968, "c": 7.185}, "sites": [["Na", "3a", 0, 0, 0.0007], ["Mg", "9b", 0.0632, 0.9368, 0.6303], ["Al", "18c", 0.0352, 0.405, 0.3109], ["H", "3a", 0, 0, 0.3476], ["H", "9b", 0.1346, 0.8654, 0.8797], ["Si", "18c", 0.0018, 0.1923, 0.259], ["B", "9b", 0.2233, 0.7767, 0.47], ["O", "3a", 0, 0, 0.4801], ["O", "9b", 0.0925, 0.9075, 0.1688], ["O", "9b", 0.1351, 0.8649, 0.7453], ["O", "9b", 0.2405, 0.7595, 0.8562], ["O", "9b", 0.2716, 0.7284, 0.4459], ["O", "18c", 0.0093, 0.1984, 0.4809], ["O", "18c", 0.0483, 0.3811, 0.8422], ["O", "18c", 0.1228, 0.3952, 0.4809]], "relaxed_in": "r²SCAN", "starting_structure": "a calculated one from the Materials Cloud three-dimensional crystals database, as copied in the data set Massive Atomic Diversity"}, "values": {"electron_mass_mₑ": 0.53, "electron_masses_by_direction_mₑ": {"in the ab plane": 0.52, "along c": 0.54}, "electron_density_of_states_mass_mₑ": 0.52, "effective_density_of_conduction_states_at_300_K_per_cm3": 9.4e+18, "conduction_bottom_at": "Γ", "distance_to_the_next_conduction_band_eV": 1.76, "hole_mass_mₑ": 4.6, "hole_masses_by_direction_mₑ": {"in the ab plane": 3.3, "along c": 23}, "hole_density_of_states_mass_mₑ": 4.9, "effective_density_of_valence_states_at_300_K_per_cm3": 2.7e+20, "valence_top_at": "zone-boundary point k = (0, 1, 0.5)", "distance_to_the_next_valence_band_eV": 0.15}, "ground_state": {"method": "r²SCAN", "program": "dft", "energy_above_hull_meV_per_atom": 0, "magnetic_order": "none"}, "run_times": {"this_property": ["r²SCAN single point with band energies, 5 runs (54 atoms, 28 k-points): from 27 s (bands at 19 k-points) to 3.8 min (bands at 320 k-points) on 16 vCPUs (AMD EPYC), summing to 9.1 min.", "BoltzTraP2, band interpolation and Boltzmann transport (54 atoms, 5 bands, 163 irreducible k-points): 4 s on 4 vCPUs (Intel Xeon).", "Together these used 2.4 vCPU-hours."]}}